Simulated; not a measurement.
{"formula": "RbKPb2Bi2", "space_group": "Imm2", "property": "orbital make-up of the electronic states", "method": {"name": "r²SCAN+rVV10, with Löwdin's projections of the states", "program": "our DFT code", "known_error": "In our tests on 61 crystals, our DFT code and VASP agreed within 0.05 eV on a centre and 1 point on a share nine times in ten, but another choice of orbitals often changes a share by 10 to 60% of itself, and typically moves a centre by 0.1 eV, or by 0.3 for an early metal's d and 0.7 for a metal's p."}, "notes": ["Our DFT code projects the states on free atoms' orbitals, made orthogonal by Löwdin's method, and our own script averages over energy, so counts and shares are approximate.", "A shell's centre is the mean energy of the middle 80% of its filled states, over all its element's atoms, and its marks are the means around their 10% and 90% points. Its count includes its share of the bonds, so a formally empty shell has one too.", "Energies are from the Fermi level, and states are counted down to −17 eV. A shell may have gaps between its marks, so its centre is a mean and needn't be a level. Weight in a distant band can pull a mark far out, and the centre too.", "Densities of states are of both spins, and are converged to about 5%, except beside narrow peaks and in dips. Those at the Fermi level are averaged over about 0.1 eV, so beside a steep edge they take in its tail.", "The empty d shells of Rb and K aren't projected on, though those of Ca, Sr and Ba are. So the other atoms' figures take in part of that weight, and can read up to about a fifth higher than they would beside one of those three.", "The rest of the states lies in shells that aren't named, such as most elements' outer s, or in no orbital, as between the atoms. Most metals' empty p shells aren't projected on, so their neighbours' counts and shares take in part of that weight.", "These states are calculated without spin–orbit coupling, which would split Bi 6p, Pb 6p and Rb 4p."], "values": {"filled_shells": {"Rb 4p": {"electrons_per_atom": 6.0, "centre_eV": -12.42, "lower_mark_eV": -12.6, "upper_mark_eV": -12.1}, "K 3p": {"electrons_per_atom": 6.0, "centre_eV": -15.35, "lower_mark_eV": -15.4, "upper_mark_eV": -15.3}, "Pb 6s": {"electrons_per_atom": 1.8, "centre_eV": -8.17, "lower_mark_eV": -10.2, "upper_mark_eV": -4.1}, "Pb 6p": {"electrons_per_atom": 2.4, "centre_eV": -2.23, "lower_mark_eV": null, "upper_mark_eV": -0.7}, "Bi 6s": {"electrons_per_atom": 1.8, "centre_eV": -10.66, "lower_mark_eV": -12.2, "upper_mark_eV": -7.0}, "Bi 6p": {"electrons_per_atom": 3.5, "centre_eV": -2.15, "lower_mark_eV": -5.6, "upper_mark_eV": -0.8}}, "states_at_the_fermi_level_per_eV_per_atom": 0.2, "mean_states_per_eV_per_atom_in_ranges_from_the_fermi_level": {"−1.5 to 0 eV": 0.47, "−0.3 to 0 eV": 0.22, "0 to 0.3 eV": 0.23, "0 to 1.5 eV": 0.4}, "shares_at_the_fermi_level_percent": {"Pb 6p": 43, "Bi 6p": 43, "Pb 6s": 5, "Bi 6s": 3, "the rest": 6}, "states_at_the_fermi_level_per_eV_per_atom_of_its_element": {"Pb 6s": 0.027, "Pb 6p": 0.26, "Bi 6s": 0.02, "Bi 6p": 0.25}}, "structure": {"cell": {"a": 6.673, "b": 6.765, "c": 9.727}, "sites": [["Rb", "2a", 0, 0, 0], ["K", "2b", 0, 0.5, 0.2482], ["Pb", "4c", 0.2585, 0, 0.3654], ["Bi", "4d", 0, 0.2627, 0.6376]], "relaxed_in": "r²SCAN+rVV10", "starting_structure": "a calculated one, made by putting other elements into a structure from the Materials Project or the Crystallography Open Database and relaxing it with the learned potential PET-OMat"}, "ground_state": {"method": "r²SCAN+rVV10", "program": "our DFT code", "energy_above_hull_meV_per_atom": 8, "magnetic_order": "none"}, "notes_on_the_results": {"notes": ["Part of Pb 6p lies far down, among the s bands, which pull its lower mark down to −7.8 eV, so that isn't given as a value.", "Within 1.5 eV of the Fermi level the density of states, per eV and atom and averaged over about 0.1 eV, is highest (0.77) at the lower end of that range. Within 1.5 eV of the Fermi level it is lowest (0.11) at −0.40 eV."]}, "run_times": {"this_property": ["Our DFT code, r²SCAN+rVV10 single point with density of states (6 atoms, 7×7×7 k-mesh, 14×14×14 k-mesh for the density of states): 81 s on 16 vCPUs (Intel Xeon)."]}}